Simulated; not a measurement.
{"formula": "CoP3", "space_group": "Im-3", "property": "the elastic constants, and the bulk, shear and Young's moduli, in HSE06+D3", "method": {"name": "small strains in HSE06, starting from the crystal as relaxed in HSE06+D3", "program": "dft", "run_in": "HSE06+D3", "as_run": ["The DFT code strained the relaxed crystal in HSE06+D3. Its stresses are corrected for a coarse k-mesh by runs of r²SCAN+rVV10. r²SCAN has next to no gap there, so that correction is rough."], "in_general": "The crystal is relaxed in HSE06, with D3 dispersion if its ground state is in HSE06+D3 or has layers, chains or molecules, and strained slightly along each independent direction, in its magnetic order. Each cell's atoms are relaxed on a coarse k-mesh, and r²SCAN's change of stress on a fine one corrects for that, except in magnetic, correlated or nearly gapless insulators. The moduli are Hill's means at 0 K. The DFT code relaxes the crystal and each strained cell's atoms, and gives the stresses. Our own scripts combine them and fit the constants."}, "caution": "Some of these results are doubtful; see the notes after them.", "structure": {"cell": {"a": 7.566}, "sites": [["Co", "8c", 0.25, 0.25, 0.25], ["P", "24g", 0, 0.1457, 0.3486]], "relaxed_in": "HSE06+D3", "starting_structure": "a measured one from the Crystallography Open Database"}, "values": {"bulk_modulus_in_HSE06+D3_in_GPa": 176, "shear_modulus_in_HSE06+D3_in_GPa": 142, "Young's_modulus_in_HSE06+D3_in_GPa": 335}, "notes_on_the_results": {"notes": ["The DFT code strained the relaxed crystal in HSE06+D3. Its stresses are corrected for a coarse k-mesh by runs of r²SCAN+rVV10. r²SCAN has next to no gap there, so that correction is rough.", "Elastic constants in GPa (atoms relaxed under strains of about 2%): C₁₁ = 378, C₁₂ = 74.4, C₄₄ = 135.", "A polycrystal, by Hill's mean: bulk modulus 176 GPa, shear modulus 142 GPa, Young's modulus 335 GPa, Poisson's ratio 0.18.", "With 125 k-points on the coarse mesh in place of 64, the bulk and shear moduli are 176 and 142 GPa, and single strains' stiffnesses move by up to 1%.", "Held at the hybrid's lattice and not its own, and with its atoms relaxed, r²SCAN+rVV10 gives a bulk modulus of 195 GPa and a shear modulus of 141 GPa."], "on_the_method": {"caveats": ["With 125 k-points on the coarse mesh in place of 64, the bulk and shear moduli are 176 and 142 GPa, and single strains' stiffnesses move by up to 1%."]}}, "run_times": {"this_calculation": ["r²SCAN+rVV10 relaxation in a fixed cell for the elastic constants, 3 runs (16 atoms, 9×9×9 k-mesh): from 11 s (3 steps) to 2.5 min (5 steps) on 16 vCPUs, summing to 4.0 min.", "HSE06+D3 relaxation in a fixed cell for the elastic constants, 2 runs (16 atoms, 4×4×4 k-mesh, 4 steps): 2.7 to 3.3 min each on 16 vCPUs (AMD EPYC).", "r²SCAN+rVV10 single point for the elastic constants, 2 runs (16 atoms, 4×4×4 k-mesh): 11 to 14 s each on 4 vCPUs (AMD EPYC).", "r²SCAN+rVV10 single point for the elastic constants, 4 runs (16 atoms): from 7 s (5×5×5 k-mesh) to 20 s (9×9×9 k-mesh) on 16 vCPUs (AMD EPYC), summing to 54 s.", "HSE06+D3 single point for the elastic constants, 2 runs (16 atoms, 5×5×5 k-mesh): 2.4 to 2.7 min each on 16 vCPUs (AMD EPYC).", "Together these used 4.3 vCPU-hours."]}}